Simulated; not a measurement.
{"formula": "Ca2Pt7Si12", "space_group": "P-3", "property": "plasma frequency and Fermi velocity", "method": {"name": "r²SCAN", "program": "The DFT code and BoltzTraP2 26.3.1", "known_error": "In our tests on 28 metals, its plasma frequencies missed the measured ones by 13% in the median and were mostly too high, most of all in the magnets Fe and FeSn, at 1.7 and 2.6 times the measured."}, "notes": ["BoltzTraP2 interpolated the bands from 878 irreducible k-points. The sums over the Fermi surface are at 300 K, without spin–orbit coupling. The plasma frequency is Drude's, unscreened. All electrons are taken to have one mean free path λ, which isn't calculated. Correlations that make electrons heavier are left out."], "values": {"plasma_frequency_eV": 3.34, "rms_fermi_velocity_1e5_m_per_s": 5.04, "resistivity_times_mean_free_path_1e-16_ohm_m2": 24.8, "lowest_plasma_frequency_eV": 2.48, "highest_plasma_frequency_eV": 4.6, "resistivity_times_mean_free_path_along_best_axis_1e-16_ohm_m2": 13.9, "resistivity_times_mean_free_path_along_worst_axis_1e-16_ohm_m2": 40.7}, "structure": {"cell": {"a": 10.014, "c": 3.929}, "sites": [["Ca", "2d", "1/3", "2/3", 0.2324], ["Pt", "1a", 0, 0, 0], ["Pt", "6g", 0.1039, 0.401, 0.7073], ["Si", "6g", 0.0693, 0.6269, 0.7639], ["Si", "6g", 0.1206, 0.8541, 0.2183]], "relaxed_in": "r²SCAN", "starting_structure": "a calculated one from the Alexandria database"}, "ground_state": {"method": "r²SCAN", "program": "dft", "energy_above_hull_meV_per_atom": 118, "magnetic_order": "none"}, "notes_on_the_results": {"notes": ["The plasma frequency is 2.48 eV in the ab plane and 4.60 along c, with a root mean square of 3.34. On their own k-mesh, these sums have 0.27 states per eV and atom at the Fermi level.", "The resistivity times λ is 40.7 × 10⁻¹⁶ Ω m² in the ab plane and 13.9 along c, with a harmonic mean of 24.8."]}, "run_times": {"this_property": ["r²SCAN single point with band energies, 7 runs (21 atoms, 144 k-points): from 12 s (bands at 116 k-points) to 64 s (bands at 878 k-points) on 16 vCPUs, summing to 3.9 min.", "BoltzTraP2, band interpolation and Boltzmann transport, 4 runs (21 atoms): from 3 s (6 bands, 55 irreducible k-points) to 5 s (7 bands, 878 irreducible k-points) on 4 vCPUs (AMD EPYC), summing to 14 s.", "Together these used 63 vCPU-minutes."]}}